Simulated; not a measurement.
{"step": "MoOCl4* + Si* → MoOCl3* + SiCl*", "face": "tetragonal MoSi₂(110)", "about": "Part of a network of reactions for the thermal atomic layer deposition of MoSi2 on itself. The slab was cut from the crystal at rev-vdW-DF2's lattice (a = 3.215, c = 7.867 Å), and is 6.8 Å thick, with its lowest 50% of atoms held and Mo and Si outermost. In rev-vdW-DF2 its surface energy is 8% above that of the lowest face that was tried, (112), at chemical potentials midway between those of the film's equilibria with its two neighbouring solids. In rev-vdW-DF2's tests of this slab with Cl, CO and an adatom, a finer k-mesh than the energies' moved an energy of adsorption by up to 0.005 eV (0.2%), a wider cell (where the site was the same) by 0.007 eV (0.3%), and more held layers by 0.04 eV (2.1%), where the percentages are of those energies' mean size. The film is taken to be this form of the crystal, though it may grow in another, or be amorphous.", "method": "Plane-wave PAW DFT in our DFT code. rev-vdW-DF2 made the structures and vibrations, from starts that learned potentials proposed, and r²SCAN+rVV10, optB88-vdW and RPBE are single points on those structures. optB88-vdW is close kin to rev-vdW-DF2, so their agreement shows little, and RPBE has no dispersion, so it binds large fragments too weakly. A star marks what is adsorbed. Each fragment is alone in its cell on a clean face, where a film that grows is crowded and rough. Energies are electronic, with no zero-point energy unless they say so. The slab is Mo28Si56, with its lowest 42 atoms held, in a cell of 1.25 nm² by 25 Å, with a dipole correction. Its k-mesh is 2×2 shifted for structures and 3×3 for energies, which are extrapolated from a Gaussian smearing of 0.2 eV. Each energy had a search for lower electronic states. rev-vdW-DF2's also tested for a magnet, and the other methods have spin only where it found one. Wavenumbers are with the slab held still, so by the reduced mass the stretch of a bond to one of its atoms is too low, by up to about half where that atom is much the lighter. Reactants and products are each at their lowest found, and apart, from runs that aren't among those timed here. For a metal complex that any cycle doses, a whole silane, H2, O2, O3 and N2O, that is only among the forms in which it lands from the gas. Atoms count as bonded within 1.22 times the sum of their covalent radii plus 0.1 Å, and hollows of different stacking aren't told apart.", "search": "The learned potential PET-MAD began 18 scans and 40 guesses with the bonds half made, and refined the lowest, which it also tried at 24 other places. Another learned potential climbed from 32 copies of the lowest tops. DFT tried 4 of the lowest paths, and a lower one may exist. Moves between sites and conformers are taken to be faster than the step. One calculator jumped between all these structures, which is the likely cause of any warning on its trajectory's energy.", "known_errors": ["Against 15 barriers of small molecules on Ru, Rh, Ir and NiAl, derived from measurements (three are those of functionals that match molecular beams, one of them RPBE), the mean absolute error was 0.41 eV (46% of the mean size) in rev-vdW-DF2, 0.50 (55%) in r²SCAN+rVV10, 0.35 (39%) in optB88-vdW and 0.16 (18%) in RPBE. On average rev-vdW-DF2 put the 7 from the gas 0.56 eV (77%) too low, the 5 splittings on the surface 0.29 eV (31%) too low and the 3 recombinations 0.28 eV (22%) too high. In rev-vdW-DF2, 29 differences between them of over 0.2 eV (0.87 on average) were 58% off, and 86% had the right sign. So rev-vdW-DF2 missed our pass mark (0.2 eV and 25%, with differences under 50% off and 85% right in sign). RPBE met it. Trends between faces are barely tested. No measured case had a halogen, a precursor or a large ligand, or was on Mo or a silicide.", "In all 26 whole reactions that were checked against tabulated enthalpies (of metal halides, carbonyls and RuO₄), all four methods put the way from the gaseous precursor to the film too far uphill, by a mean 1.6 to 1.9 eV a molecule (47% to 57% of the mean size). Their spread doesn't show this error, and how it's shared among the steps is unknown.", "A random 162 steps were searched again on PET-MAD alone, about three times as hard and from another seed. In rev-vdW-DF2 its top was over 0.1 eV lower (about 14% of a typical barrier) in 24, and that much higher in 11. Only 10 of the lower ones were converged saddles that lead to the products, and those were at most 0.5 eV lower.", "As a test of the program alone, VASP made r²SCAN+rVV10 single points on the same structures for 1099 steps of smaller fragments without spin. Its barriers differed from our DFT code's by a mean 0.004 eV (0.6% of their mean size), and by at most 0.03."], "outcome": "The top is a saddle that was converged on DFT's forces, with a negative curvature along its mode. DFT relaxations from its two sides gave the structures before and after it. Those could stop at 0.05 eV/Å, so either may be a shelf and no true minimum.", "top_above_the_reactants_eV": {"rev-vdW-DF2": 0.86, "r²SCAN+rVV10": 0.88, "optB88-vdW": 0.84, "RPBE": 1.03, "range": "0.19 eV, 21% of their mean size (0.04 eV without RPBE)"}, "reaction_energy_eV": {"rev-vdW-DF2": -0.33, "r²SCAN+rVV10": -0.43, "optB88-vdW": -0.31, "RPBE": -0.52, "range": "0.21 eV, 53% of their mean size (0.12 eV without RPBE)", "signs": "agree"}, "rates": {"about": "By transition-state theory, at kT/h over the highest in free energy of the top and the two sides, with no tunnelling, diffusion or count of equivalent paths. Where two fragments meet, a constant is per site, and is to be multiplied by both coverages. The adsorbate's atoms vibrate harmonically on a rigid slab, with imaginary modes and those under 50 cm⁻¹ raised to that, which understates the entropy of what is loosely bound.", "°C": [200, 300, 400], "forward": {"rev-vdW-DF2_zero_point_change_to_the_top_eV": 0.0, "rev-vdW-DF2_prefactor_over_the_top_at_300_°C_per_s": "2.0e+12", "log10_rate_constant_per_s": {"rev-vdW-DF2": [3.2, 4.8, 5.9], "r²SCAN+rVV10": [2.9, 4.6, 5.7], "optB88-vdW": [3.3, 4.9, 6.0], "RPBE": [1.4, 3.3, 4.6], "range": [1.9, 1.6, 1.4], "range_without_RPBE": [0.4, 0.3, 0.3]}}, "backward": {"rev-vdW-DF2_zero_point_change_to_the_top_eV": 0.0, "rev-vdW-DF2_prefactor_over_the_top_at_300_°C_per_s": "6.2e+11", "log10_rate_constant_per_s": {"rev-vdW-DF2": [-0.9, 1.3, 2.9], "r²SCAN+rVV10": [-2.1, 0.3, 2.0], "optB88-vdW": [-0.4, 1.7, 3.2], "RPBE": [-4.6, -1.8, 0.3], "range": [4.2, 3.5, 2.9], "range_without_RPBE": [1.7, 1.4, 1.2]}}}, "in_rev-vdW-DF2": {"apart": {"MoOCl4*": "Mo to 2 Mo and 2 Si; Cl to 1 Mo; Cl to 1 Mo and 1 Si (×2); O to 1 Mo", "Si*": "Si to 2 Mo and 2 Si", "MoOCl3*": "Mo to 2 Mo and 2 Si; Cl to 1 Mo (×3); O to 1 Mo", "SiCl*": "Si to 2 Mo and 2 Si"}, "along_the_path": {"before": {"eV_against_the_top_on_the_structures_mesh": -0.28, "parting_Mo1–Cl3_Å": 2.6, "forming_Cl3–Si7_Å": 3.6, "bonded": "Mo to 2 Mo and 2 Si; Cl to 1 Mo (×3); O to 1 Mo and 1 Si; Si to 2 Mo and 2 Si"}, "top": {"eV_against_the_top_on_the_structures_mesh": 0.0, "parting_Mo1–Cl3_Å": 3.35, "forming_Cl3–Si7_Å": 2.7, "bonded": "Mo to 2 Mo and 2 Si; Cl to 1 Mo (×3); O to 1 Mo and 1 Si; Si to 2 Mo and 2 Si"}, "after": {"eV_against_the_top_on_the_structures_mesh": -0.07, "parting_Mo1–Cl3_Å": 3.77, "forming_Cl3–Si7_Å": 2.28, "bonded": "Mo to 2 Mo and 2 Si; Cl to 1 Mo (×3); O to 1 Mo and 1 Si; Si to 2 Mo and 2 Si"}}, "at_the_top": {"bonds_to_the_slab_Å": {"Mo1–Si(s)": [2.41, 2.51], "Mo1–Mo(s)": [2.83, 3.17], "Cl2–Mo(s)": [2.54], "Cl3–Mo(s)": [2.5], "Cl5–Mo(s)": [2.5], "O6–Si(s)": [1.71], "O6–Mo(s)": [2.14], "Si7–Si(s)": [2.29, 2.31], "Si7–Mo(s)": [2.84, 3.04]}, "own_bonds_Å": {"Mo1–Cl2": 2.44, "Mo1–Cl4": 2.34, "Mo1–Cl5": 2.43, "Mo1–O6": 2.2, "Cl3–Si7": 2.7}, "bader_charge_e": -1.96, "bader_charges_e": {"Mo1": 1.12, "Cl2": -0.47, "Cl3": -0.55, "Cl4": -0.49, "Cl5": -0.53, "O6": -1.32, "Si7": 0.29}, "work_function_eV": {"clean": 4.45, "with_it": 5.65}, "d_band_centre_of_the_bonded_atoms_when_clean_eV": -0.11, "largest_move_of_a_slab_atom_Å": 0.29, "wavenumbers_cm-1": "101i 56 68 84 93 116 121 153 162 193 216 225 245 263 279 292 317 335 351 425 580", "structure_Å": "Mo1 0.00 0.00 1.91; Cl2 0.52 -2.35 2.32; Cl3 1.72 2.84 2.40; Cl4 0.54 0.21 4.17; Cl5 -2.02 1.23 2.48; O6 2.13 -0.28 1.43; Si7 4.22 3.67 1.82; Si(s) -1.35 -1.15 0.14; Si(s) 0.47 1.14 -0.16; Mo(s) -2.07 1.44 -0.01; Mo(s) 1.30 -1.64 0.00; Mo(s) 2.20 2.95 -0.05; Si(s) 3.05 0.46 0.20; Si(s) 3.85 5.07 0.04; Si(s) 4.84 2.27 0.09; Mo(s) 6.46 4.42 -0.09"}}, "run_times": ["a search for a fragment's poses with the learned potential PET-MAD (90 atoms): 1,069 s on 16 vCPUs (Intel Xeon).", "a search for a step's saddles with the learned potential PET-MAD (91 atoms): 1,395 s on 16 vCPUs (Intel Xeon).", "rev-vdW-DF2 search for a saddle and its ends in our DFT code, with the learned potential PET-MAD choosing the steps, 2 runs (91 atoms): 590 to 1,369 s each on 16 vCPUs (AMD EPYC, Intel Xeon).", "rev-vdW-DF2 relaxation of a slab in our DFT code (84 atoms): 23 s on 16 vCPUs (AMD EPYC).", "rev-vdW-DF2 single point on a slab in our DFT code, with a search for lower electronic states, 3 runs (84 to 91 atoms): 23 to 554 s each on 16 vCPUs (AMD EPYC, Intel Xeon).", "r²SCAN+rVV10 single point on a slab in our DFT code, with a search for lower electronic states, 2 runs (84 to 91 atoms): 89 to 163 s each on 16 vCPUs (AMD EPYC).", "optB88-vdW single point on a slab in our DFT code, with a search for lower electronic states, 2 runs (84 to 91 atoms): 34 to 183 s each on 16 vCPUs (AMD EPYC, Intel Xeon).", "RPBE single point on a slab in our DFT code, with a search for lower electronic states, 2 runs (84 to 91 atoms): 37 to 42 s each on 16 vCPUs (AMD EPYC, Intel Xeon).", "searches for saddles and their ends with a learned potential, and not DFT (91 atoms): 29 s on one shared H100.", "rev-vdW-DF2 force constants of an adsorbate by finite differences in our DFT code, 2 runs (91 atoms): 337 to 600 s each on 16 vCPUs (Intel Xeon)."]}